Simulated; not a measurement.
{"material": "amorphous Sb₁₉Ge₁₈Te₆₃", "nominal_atomic_percent": {"Ge": 18.0, "Sb": 19.0, "Te": 63.0}, "how_its_cells_were_made": "A learned potential (a NEP) cooled 6 melts of about 100 atoms (starting temperature 1200 K) at 0.7 to 2.1 K/ps, under 0.3 GPa, and another, PET-MAD, annealed them. VASP, in r²SCAN+rVV10 without spin, then relaxed each glass's atoms and volume at 0 K. The melts were cooled under a load, which was chosen to bring six trial glasses near their measured densities. So fast a quench leaves more disorder than a real glass has, and the composition may really crystallise or unmix.", "remarks": ["Some of these results are doubtful; see the notes after them."], "cells": 5, "density": {"method": "The volume that VASP's r²SCAN+rVV10 gave after the learned potential's quench.", "known_error": "It was about 4% under the measured density in 32 chalcogenide glasses and films.", "g_per_cm3": 5.7}, "thermal_conductivity": {"method": "Calculated by the harmonic theory of Allen and Feldman, in r²SCAN+rVV10 without spin, by our plane-wave PAW DFT code. That relaxed each cell's atoms again at its volume, to 0.003 eV/Å, and found its force constants by perturbation theory, at 300 eV and Γ. They were interpolated to 4×4×4 wavevectors, with the long-ranged forces of the Born charges. Those forces are left out in cells 1, 2 and 4, where the filled and empty levels at that k-point, which may be a defect's, lie within 0.5 eV, and the levels there are smeared by 0.05 eV. A mode's diffusivity sums its couplings to the others by the heat flux, and we gave that sum's delta function a Gaussian's standard deviation of 0.27 to 0.29 meV, which is four spacings of the lower half of the modes. The modes have Bose–Einstein statistics, and the structure is frozen at every temperature. Anharmonicity, the long free paths of sound waves, any electrons' heat and a film's interfaces are left out.", "known_error": "It usually reads low, and it failed its check on changes. For about 35 chalcogenide glasses and films at room temperature, it gave a median of about 0.75 of the measured value, and 0.6 to 1.15 for eight in ten. Most bulk selenides read about 0.7, as did Ge₂Sb₂Te₅, the best-measured film, while one laboratory's films and two Te-rich glasses mostly read high. It followed the changes among bulk Ge–Ga–Se glasses, but among like tellurides it did worse than assuming none. Other temperatures are unchecked, and many such glasses soften or crystallise below 600 K.", "numerical_tests": "In tests on about ten chalcogenide cells, another k-point moved the value at 300 K by up to 4%, and the recommended 500 eV by about 1% at most. Leaving out the Born charges' forces lowered it by 2 to 6%. VASP's force constants, with our own sum, gave 7% more in one cell. Twice the atoms moved GeSe₂'s by −1 ± 3%.", "cautions": ["Some of these results are doubtful; see the notes after them."], "at_300_k_w_per_m_k": 0.152, "its_standard_error_over_the_cells": 0.004, "by_cell_at_300_k_w_per_m_k": {"1": 0.156, "2": 0.141, "3": 0.146, "4": 0.165, "5": 0.152}, "thermal_diffusivity_at_300_k_mm2_per_s": 0.128, "by_temperature_w_per_m_k": {"100 K": 0.143, "150 K": 0.148, "200 K": 0.151, "250 K": 0.152, "300 K": 0.152, "400 K": 0.153, "500 K": 0.153, "600 K": 0.153}, "notes_on_the_results": {"cautions": ["In cell 1, some interpolated modes away from Γ are imaginary, and are left out."]}}, "minimum_thermal_conductivity": {"method": "Cahill and Pohl's formula, for comparison, with the speeds of sound from Voigt's averages of VASP's r²SCAN+rVV10 elastic constants. For those a learned potential proposed how the ions follow a strain.", "known_error": "It reads high. For about 35 chalcogenides, the value at 300 K was a median 1.3 times the measured one, and 1.1 to 2.1 for eight in ten. Such cells' Young's moduli average about 14% under the measured ones, so the speeds are probably a little low.", "longitudinal_and_transverse_speeds_km_per_s": [2.31, 1.22], "at_300_k_w_per_m_k": 0.25, "at_high_temperature_w_per_m_k": 0.25}, "thermodynamics": {"method": "Our harmonic sums over the same r²SCAN+rVV10 modes of our DFT code, at constant volume.", "known_error": "They weren't checked against measurements. They leave out anharmonicity, expansion, the glass transition and the configurational entropy.", "heat_capacity_j_per_g_k": {"100 K": 0.176, "150 K": 0.195, "200 K": 0.203, "250 K": 0.207, "300 K": 0.209, "400 K": 0.211, "500 K": 0.212, "600 K": 0.212}, "vibrational_entropy_at_300_k_j_per_k_and_mole_of_atoms": 48.9, "zero_point_energy_mev_per_atom": 18.3}, "vibrations": {"method": "Our sums over the same harmonic r²SCAN+rVV10 modes and Allen–Feldman diffusivities of our DFT code, with the cells pooled. A participation ratio is 1 where all atoms share a mode's energy equally.", "known_error": "They weren't checked against measurements. In four cells of various glasses, VASP's wavenumbers agreed within about 5 cm⁻¹ (root mean square). So small a cell describes the lowest band poorly, and overstates a localised mode's participation ratio.", "columns": ["per cent of the modes", "their mean diffusivity in mm²/s", "per cent of the conductivity at 300 K", "their mean participation ratio at Γ", "per cent of the infrared intensity at Γ, by the Born charges of cells 3 and 5"], "by_wavenumber_per_cm": {"0 to 20": [3.1, 0.507, 12.5, 0.38, 0.5], "20 to 40": [12.3, 0.28, 27.6, 0.49, 4.3], "40 to 60": [16.2, 0.192, 24.8, 0.49, 8.4], "60 to 80": [15.5, 0.133, 16.3, 0.45, 12.3], "80 to 100": [10.2, 0.078, 6.3, 0.3, 11.6], "100 to 120": [7.8, 0.059, 3.6, 0.2, 18.8], "120 to 140": [9.2, 0.061, 4.4, 0.24, 18.4], "140 to 160": [9.3, 0.044, 3.1, 0.2, 10.9], "160 to 180": [6.7, 0.019, 1.0, 0.12, 4.0], "180 to 200": [3.3, 0.006, 0.1, 0.05, 2.6], "200 to 220": [3.2, 0.007, 0.2, 0.05, 4.6], "220 to 240": [2.9, 0.004, 0.1, 0.03, 3.2], "240 to 260": [0.2, 0.0, 0.0, 0.02, 0.3], "260 to 280": [0.1, 0.0, 0.0, 0.02, 0.1]}}, "notes_on_the_results": {"remarks": ["4 of the 6 melts showed Bragg peaks at first, and ended amorphous only when cooled again, faster.", "1 of the 6 melts ended with crystallites or stacked layers, and is left out."]}, "run_times": ["r²SCAN+rVV10 relaxation, perturbation theory and Allen–Feldman sums in our DFT code, 3 runs (98 to 102 atoms): 1,405 to 3,121 s each on 16 vCPUs (AMD EPYC).", "r²SCAN+rVV10 relaxation, perturbation theory with a field and Allen–Feldman sums in our DFT code, 2 runs (102 atoms): 3,097 to 3,365 s each on 16 vCPUs (AMD EPYC)."]}